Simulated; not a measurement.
{"formula": "SrCN2", "space_group": "R-3m", "property": "point defect", "of": {"defect": "interstitial Li"}, "method": {"name": "r²SCAN supercell at one k-point, searched from several starting structures in PBEsol, corrected for its size, and set against HSE06's band edges", "program": "VASP 6.6.1, with our DFT code for the band edges and the permittivity, and pydefect 0.10.1 for the correction", "known_error": "This sort of defect wasn't checked systematically, but donors' levels deeper than 0.1 eV were 0.4 eV from measured ones on average, and anion vacancies' 0.6 eV; formation energies were 0.5 eV off for Schottky and Frenkel pairs, nearly all in halides, and a like calculation of neutral oxygen vacancies was 0.8 eV off."}, "notes": ["Charges from +1 to −1 were calculated, in a supercell of 48 atoms whose images lie 9.7 Å apart. There, at one mean-value k-point, away from Γ, VASP relaxed seven defect structures with PBEsol, and then, with r²SCAN, the best at each charge that the defect held. A relaxation stops, often at its first step in the second functional, once it is predicted to gain under 4 meV more in the first or 8 meV in the second, and that gain is counted. One that runs out of steps may have up to 50 meV left. The size correction (after Kumagai and Oba) uses a static permittivity of 6.2 to 9.5 by axis.", "Only its likeliest places were calculated, so a lower one may have been missed. Only the nearest neighbours are listed, so longer bonds may be left out. HSE06 often makes so wide a gap too narrow, by a few tenths of an eV or, in the widest, by over 2 eV, so levels may lie further from one edge or both than is given, and one just inside the true gap may be missed. The edges' error also passes into the formation energies of charged states, and of those with a shallow or localised carrier.", "The remaining notes are on the crystal's structure and ground state.", "The gap in r²SCAN is typically 20 to 30% too narrow, by our tests."], "caution": "Some of these results are doubtful; see the notes after them.", "structure": {"cell": {"a": 3.973, "c": 15.095}, "sites": [["Sr", "3a", 0, 0, 0], ["C", "3b", 0, 0, 0.5], ["N", "6c", 0, 0, 0.4185]], "relaxed_in": "r²SCAN", "starting_structure": "a measured one from the Crystallography Open Database"}, "values": {"host_band_gap_eV": 4.38, "stable_charges": [1, 0], "further_charges_may_be_stable": true, "transition_levels": [{"charges": "+1/0", "above_valence_band_eV": null, "below_conduction_band_eV": null}], "formation_energy_with_fermi_level_at_valence_band_top_eV": {"+1": -2.58, "0": null, "-1": 5.08}, "formation_energy_with_fermi_level_in_mid_gap_eV": -0.39, "growth_for_these_energies": {"favours_the_defect": "most", "chemical_potentials_from_elements_at_0_K_eV": {"Li": -0.01}, "in_equilibrium_with": ["solid Sr₂C₃ from our own calculations", "solid Sr₂N from the Materials Project", "solid Li₂CN₂ from the Materials Project"]}, "unpaired_electrons": {"+1": 0, "0": 1}}, "ground_state": {"method": "r²SCAN", "program": "our DFT code", "energy_above_hull_meV_per_atom": 0, "magnetic_order": "none"}, "notes_on_the_results": {"notes": ["Aligned by the mean electrostatic potential, HSE06's valence-band top lies 0.50 eV below r²SCAN's, and its conduction-band bottom 0.33 eV above r²SCAN's, whose gap is 3.55 eV with the supercell's settings. Unless it is said below, a deep level stays put while those edges move, so its depth changes by that edge's shift.", "It isn't known whether the defect can turn negative.", "At a charge of +1, it has 4 N at 2.03 to 2.38 Å. At a charge of 0 the defect has the localised electron. 28% of its orbital is on one N, with 24% on one C, 22% on another N and 8% on one Li nearby. The first N's bond to C, of 1.23 Å, lengthens by 0.05 Å, and its 3 bonds to Sr, of 2.65 to 2.67 Å, shorten by between 0.03 and 0.13 Å. At one C, the angle between its two bonds closes from 179° to 147°.", "At a charge of −1 it or the atoms near it can rearrange, but the best such structure that was found misses being stable by 0.06 eV where it comes nearest: it has 2 N at 1.96 to 2.01 Å and 1 C at 2.22 Å.", "From its element at 0 K, whatever else that would form, it costs 0.01 eV less.", "The following capture's numbers are only for information, and aren't settled, since the energy of one of its two charges isn't. At a charge of 0 the defect can capture a hole from the valence-band top, which frees 3.22 eV. The atoms then move, by 4.1 amu^½ Å in mass-weighted distance, and give 2.05 eV to phonons, so the emission peaks at 1.17 eV. Of that relaxation, 0.40 eV is the correction for the cell's size, mostly for the ions' polarisation beyond it. The motion and its forces are only those within the cell. By the forces that set off that motion, the phonons' mean energy is 93 meV, and so the Huang–Rhys factor is 22. That makes the band 1.03 eV wide at half its height in the cold, and 1.06 eV at 300 K. The two states' parabolas cross 0.17 eV up, which is the classical barrier to capture without light. Any error in HSE06's gap passes into these energies.", "At a charge of 0 the electron is loosely trapped. In our tests such ones came out up to 1.1 eV deeper than in HSE06, so that charge's energy and levels aren't settled.", "These numbers aren't settled, and are only for information. With the Fermi level at the valence-band top, the formation energy came out at 0.63 eV at a charge of 0. A localised carrier's energy is from an orbital of the distorted cell without it, and moves with its band edge from r²SCAN to HSE06. Counted from the valence-band top, the runs put the level (+1/0) at 3.22 eV.", "N₂ is taken as no richer than at 1000 K and 1 bar, and all else is at 0 K. With the Fermi level less than 2.58 eV above the valence-band top its energy is below zero, so it would form until it had pushed the Fermi level back.", "Another form of this crystal is 1 meV per atom lower, so this one may be unstable to a distortion that this supercell can't hold."]}, "run_times": {"this_property": ["Our DFT code, r²SCAN single point (4 atoms, 196 k-points): 4 s on 4 vCPUs (AMD EPYC).", "Our DFT code, HSE06 single point with band energies (4 atoms, 108 k-points, bands at 2 k-points): 7 s on 16 vCPUs (AMD EPYC).", "Our DFT code, r²SCAN single point with band energies (4 atoms, 320 k-points, bands at 4 k-points): 6 s on 4 vCPUs (AMD EPYC).", "Our DFT code, r²SCAN DFPT Γ-point phonons, permittivity and Born charges with their ground state (4 atoms, 196 k-points, further k-points of its own for the field's response): 16 s on 4 vCPUs (AMD EPYC).", "pydefect, finite-size charge corrections, 11 runs: 2 to 5 s each on 4 vCPUs (AMD EPYC), summing to 37 s.", "Its runs, timed or not, include those on the perfect crystal, and any on an element, but not those behind its hull of competing phases."]}}